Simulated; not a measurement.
{"defect": "F in place of O", "place": "5.2 Å from the electrode's outer plane at interface 1, in the amorphous HfO₂", "stack": "amorphous HfO₂ between TiN(001) electrodes with 5.2 more O per nm²", "series": ["F in place of O, in a stack of amorphous HfO₂ between TiN(001) electrodes with 5.2 more O per nm², by its depth"], "model": "The clean cell has 301 atoms and an area of 116 Å², with sides of 10.8 and 10.8 Å. It repeats the electrode and the oxide with no vacuum, so it's a shorted capacitor with two interfaces, whose outer planes of metal are 20.0 Å apart. The electrode is 5 atomic planes of rock-salt TiN(001). It has r²SCAN's lattice. The oxide has 6 O atoms beyond its formula for each interface. So thin a glass lies partly in layers along the electrodes. In r²SCAN this glass's bands lie about 0.3 eV higher in its middle than near its faces, which a charged defect feels, and which the given edges average out. The learned potential PET-MAD melted the oxide and cooled it over 19 ps to its bulk's density, with springs that kept the electrode whole and the layers from mixing. r²SCAN took the lowest of 3 such stacks, tried 14 local disturbances on it (none of the last round lowered it by over 0.06 eV), and relaxed its atoms and period. It is one model, and a real interface has many structures. A barrier comes from a straight line through the oxide's inner potentials, extended towards the metal, though in a glass they can bend. ", "method": "Plane-wave PAW DFT, with waves that fade out about a cutoff of 510 eV and end at 561, a shifted 2×2×1 k-mesh and 0.2 eV of Gaussian smearing, extrapolated to none. The meta-GGA r²SCAN and the screened hybrid HSE06 each relaxed all the atoms, and the meta-GGA LAK is a single point on r²SCAN's structures. Each functional's last run had a search for lower electronic states, and a free spin unless a note says otherwise. A hybrid gives the oxide the widest gap of these, and is the least suited to the metal. The learned potential PET-MAD relaxed 27 starts at this site. r²SCAN relaxed 3 of the resulting forms, and then the lowest with its ions moved as for a higher and a lower charge. HSE06 began from r²SCAN's lowest, from any near rival of another charge, and with those moves if a level lay near the Fermi level. Before r²SCAN's lowest form was chosen, another learned potential relaxed 64 distortions of the best so far, and r²SCAN relaxed 1 of the new forms that it gave. The lattice is the clean stack's. Every formation energy includes r²SCAN's step to a 4×4×1 mesh, which is +0.07 eV. The oxide's band edges are its bulk's in the same functional, lined up by the potential at its inner atoms. A glass's lie in the tails of its bands. The cell is neutral, so any charge on the defect comes from the electrodes, whose Fermi level sets it. Every value is for this cell's 8.6 × 10¹³ defects per cm², with no correction to a lone defect. Inside the oxide that density favours smaller charges, lowers a positive defect's levels and raises a negative one's. No value has vibrations or temperature.", "known_errors": "Against 10 measured barriers for electrons, in stacks with stoichiometric interfaces, HSE06 was 1.34 eV off on average (42% of their size), mostly too low. That failed our check, as it did no better between like cases than predicting no change. Against 8 measured barriers for electrons, in stacks with oxidised interfaces, HSE06 was 0.80 eV off on average (25% of their size), mostly too low. That failed our check, as it did no better between like cases than predicting no change. A defect's shift of the barrier had the measured sign in 9 of 9 cases in HSE06, as a median over sites, though 7 of those medians were under 0.1 eV. No formation energy or size of a shift was checked. Where this model's barriers differ from a real gate's, a defect inside the oxide can take another charge there, and its energy differs by about its charge times that. In r²SCAN, doubling the cell's area (at one k-point) lowered the formation energies of charged defects inside the oxide by 0.07 to 0.21 eV in HfO₂ (four cases, averaging 3.5% of their mean size) and by 0.4 to 0.5 eV in SiO₂ (three, 23%). It moved two in amorphous Al₂O₃ by −0.1 and +0.7 eV, the second of which had rebuilt the small cell's glass, and two at an interface by up to 0.06 eV. A harder search, from other random starts, agreed within 0.02 eV in 22 of 23 sampled cases, and lowered one O vacancy in a glass by 1.4 eV (23%). Both used only PET-MAD. Further starts from another learned potential lowered 5 of 50 cases by over 0.1 eV, by a median of 0.4 eV (19%) and up to 4.8, and the method says whether this case had those. No search annealed, so a lower form can still be missed, above all in a glass.", "conventions": "A formation energy exchanges atoms with F₂ molecules and O₂ molecules. Edges and peaks count from the Fermi level, and the near atoms' places from the defect, with z rising through the oxide from interface 1 to 2. The barrier runs from the Fermi level to the oxide's conduction edge, and HSE06's is for its own relaxed stack. The bands' shift fades towards a far electrode because the two are shorted. A peak is one in the density of Kohn–Sham states on the oxide's atoms near the defect, between −5 and +2.8 eV, and isn't a charge transition level. An orbital of both spins that lay wholly on those atoms would count as two states. The defect's charge state counts from the clean site, and is inferred from the count of electrons, the spin and the electrode's gain of Bader electrons, where those agree. Other charge states are given if they were found within 0.7 eV in r²SCAN, or 0.35 in HSE06. The electrode's gain is a tenth to four fifths of the charge, since the oxide's polarisation offsets part of it, and its outer layer can take part.", "the_site_in_the_clean_stack_in_r²SCAN": [{"atom": "O142", "bonds_angstrom": ["Hf 2.05", "Hf 2.06", "Hf 2.12"], "bader_charge": -1.34}], "formation_energy_eV": {"HSE06": -0.99, "LAK": -1.06, "r²SCAN": -1.03}, "inferred_charge_state": {"HSE06": "+1", "LAK": "+1", "r²SCAN": "+1"}, "agreement_of_the_functionals": {"formation_energy": "the same sign in all, with a spread of 0.07 eV, or 7% of its mean size"}, "relaxed_structure": {"HSE06": {"bonds_angstrom": {"F302": {"Hf134": 2.14, "Hf187": 2.16, "Hf280": 2.61}}, "new_bonds_between_host_atoms_angstrom": {"O132–Hf201": 2.11, "Hf176–O292": 2.8, "Hf201–O291": 2.39}, "broken_bonds_angstrom": {"O135–Hf201": 3.76, "Hf164–O192": 2.97}, "largest_move_of_a_host_atom_angstrom": {"within 5 Å": 1.5, "beyond": 0.26}, "near_atoms_angstrom": {"F302": [0.0, 0.0, 0.0], "Hf134": [-0.98, 1.9, 0.09], "Hf187": [-0.44, -2.03, 0.6], "O135": [1.18, -2.04, -0.86], "Hf280": [2.49, -0.76, 0.17], "O216": [0.45, 2.25, -1.35], "O225": [-0.93, -0.94, 2.31], "O212": [0.68, -0.87], "O136": [-0.29, 1.75, 2.07], "O165": [0.63, 1.63], "O290": [1.44, -1.78, 1.77], "O233": [-1.71, -2.21, -1.05], "O268": [2.68, 0.66, -1.24], "Hf278": [0.79, -0.07, 3.2], "Hf201": [1.51, 1.17, -2.79], "O192": [-0.33, 0.53, -3.34], "O193": [-2.73, 1.6, 1.35]}}, "r²SCAN": {"bonds_angstrom": {"F302": {"Hf134": 2.15, "Hf187": 2.16, "Hf280": 2.56}}, "new_bonds_between_host_atoms_angstrom": {"N120–Hf201": 2.47, "Hf176–O223": 2.67, "Hf176–O292": 2.5, "Hf201–O291": 2.36}, "broken_bonds_angstrom": {"O135–Hf201": 3.79, "Hf164–O192": 3.0}, "largest_move_of_a_host_atom_angstrom": {"within 5 Å": 1.49, "beyond": 0.4}}}, "other_minima_without_the_electronic_search": {"HSE06": [{"eV_higher": 0.61, "bonded_to": "three Hf"}], "r²SCAN": [{"eV_higher": 0.62, "bonded_to": "three Hf"}, {"eV_higher": 0.92, "bonded_to": "two Hf"}]}, "electrons": {"HSE06": {"oxide_edges_nearest_the_defect_in_the_clean_stack_eV": {"conduction": 2.74}, "those_edges_as_the_layer_of_defects_shifts_them_eV": {"valence": -2.95, "conduction": 2.6}, "peaks_that_it_adds_in_that_gap": "none found", "bader_electrons_gained_by_the_electrode": 0.47, "bader_charges": {"F302": -0.82, "Hf134": 2.82, "Hf187": 2.75, "Hf280": 2.74}, "their_changes_from_the_clean_stack": {"Hf134": 0.03, "Hf187": 0.01, "Hf280": 0.03}, "spin_on_the_near_atoms_muB": 0.0, "shift_of_the_oxide's_bands_eV_by_distance_from_that_interface": {"5 Å": -0.14, "8 Å": -0.03, "11 Å": -0.05, "13 Å": -0.05, "16 Å": -0.05}}, "LAK": {"oxide_edges_nearest_the_defect_in_the_clean_stack_eV": {"conduction": 2.48}, "those_edges_as_the_layer_of_defects_shifts_them_eV": {"valence": -2.21, "conduction": 2.37}, "peaks_that_it_adds_in_that_gap": "none found", "bader_electrons_gained_by_the_electrode": 0.47, "bader_charges": {"F302": -0.82, "Hf187": 2.76, "Hf280": 2.74}, "their_changes_from_the_clean_stack": {"Hf134": 0.02, "Hf187": 0.01, "Hf280": 0.03}, "spin_on_the_near_atoms_muB": 0.0, "shift_of_the_oxide's_bands_eV_by_distance_from_that_interface": {"5 Å": -0.12, "8 Å": 0.0, "11 Å": -0.03, "13 Å": -0.03, "16 Å": -0.03}}, "r²SCAN": {"oxide_edges_nearest_the_defect_in_the_clean_stack_eV": {"conduction": 2.43}, "those_edges_as_the_layer_of_defects_shifts_them_eV": {"valence": -2.13, "conduction": 2.32}, "peaks_that_it_adds_in_that_gap": "none found", "bader_electrons_gained_by_the_electrode": 0.45, "bader_charges": {"F302": -0.81, "Hf134": 2.76, "Hf187": 2.71, "Hf280": 2.69}, "their_changes_from_the_clean_stack": {"Hf134": 0.02, "Hf187": 0.01, "Hf280": 0.03}, "spin_on_the_near_atoms_muB": 0.0, "shift_of_the_oxide's_bands_eV_by_distance_from_that_interface": {"5 Å": -0.12, "8 Å": -0.01, "11 Å": -0.03, "13 Å": -0.03, "16 Å": -0.03}}}, "run_times": ["search of the defect's forms with the learned potential PET-MAD (301 atoms): 310 s on 16 vCPUs (Intel Xeon).", "relaxation with r²SCAN, 2 runs (301 atoms): 154 to 1,466 s each on 16 vCPUs (AMD EPYC, Intel Xeon).", "single point with r²SCAN, 2 runs (301 atoms): 286 to 718 s each on 32 vCPUs (AMD EPYC).", "relaxation with r²SCAN, 6 runs (301 atoms): 518 to 2,129 s each on 32 vCPUs (AMD EPYC, AMD EPYC 9755, Intel Xeon).", "relaxations with a learned potential, and not DFT (301 atoms): 14 s on one shared H100.", "single point with r²SCAN, 3 runs (301 atoms): 22 to 57 s each on one H100.", "single point with HSE06, 2 runs (301 atoms): 248 to 254 s each on one H200.", "relaxation with HSE06 (301 atoms): 49 s on one H200.", "relaxation with HSE06, 2 runs (301 atoms): 1,725 to 2,095 s each on 60 vCPUs (Intel Xeon).", "single point with HSE06 (301 atoms): 271 s on one H100.", "relaxation with HSE06 (301 atoms): 41 s on one H100.", "single point with LAK, 3 runs (301 atoms): 704 to 2,700 s each on 32 vCPUs (AMD EPYC, AMD EPYC 9755, Intel Xeon)."]}